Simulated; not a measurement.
{"formula": "NiCu3", "space_group": "P6_3/mmc", "property": "electric field gradients and quadrupole couplings", "method": {"name": "r²SCAN", "program": "our DFT code", "known_error": "In our tests on 74 crystals, 83 quadrupole couplings of various elements lay typically 10% from the measured ones, and within 25% four times in five, though small ones can be far off."}, "notes": ["The gradients are for atoms at rest. Vzz is the tensor's principal value of largest size. A coupling is the size of eQVzz/h, for the isotope's tabulated quadrupole moment Q (Stone, IAEA, INDC(NDS)-0833, 2021).", "The gradient at Ni is less sure than the known error says. In our repeats of gradients over 0.3 × 10²¹ V/m² that passed our other checks, our DFT code's and VASP's sizes differed by over a quarter at 17 of 48 sites of Ni and 12 of 44 of Ir, against 4% of all others."], "caution": "Some of these results are doubtful; see the notes after them.", "structure": {"cell": {"a": 5.014, "c": 4.097}, "sites": [["Ni", "2c", "1/3", "2/3", 0.25], ["Cu", "6h", 0.8325, 0.665, 0.25]], "relaxed_in": "r²SCAN", "starting_structure": "a calculated one from the Alexandria database"}, "values": {"sites": {"Ni": {"Vzz_1e21_V_per_m2": 0.61, "asymmetry": 0.0, "isotope": "61Ni", "quadrupole_coupling_size_MHz": 2.4, "highest_NQR_line_MHz": 1.2}, "Cu": {"Vzz_1e21_V_per_m2": -0.65, "asymmetry": 0.77, "Vzz_axis": "at right angles to c (towards a neighbouring Ni)", "isotope": "63Cu", "quadrupole_coupling_size_MHz": 3.47, "highest_NQR_line_MHz": 1.9}}}, "ground_state": {"method": "r²SCAN", "program": "our DFT code", "energy_above_hull_meV_per_atom": 40, "magnetic_order": "none"}, "notes_on_the_results": {"notes": ["By Löwdin's projections, Cu's d orbitals hold 9.78 electrons, and dxy + dx²−y² − (dxz + dyz)/2 − dz² is 0.00, with z along the axis of Vzz. These counts move charge from anions to cations, so they compare only between sites with like neighbours, and to about 0.03 electron. A positive imbalance makes Vzz more positive, but uneven p orbitals, which aren't counted, often outweigh it.", "At Ni, a coarser mesh of k-points may change the gradient by up to a quarter, or by 0.04 × 10²¹ V/m² where it is small.", "The remaining notes are on the crystal's structure and ground state.", "Another structure of this formula, one built by analogy with a form of PdCu₃, in space group P4/mmm, lies 15 meV per atom below the crystal."]}, "run_times": {"this_property": ["Our DFT code, r²SCAN single point with electric field gradients (8 atoms, 5,120 k-points): 20 s on 16 vCPUs (AMD EPYC).", "Our DFT code, r²SCAN single point with electric field gradients (8 atoms, 2,704 k-points): 24 s on 4 vCPUs (AMD EPYC).", "Our DFT code, r²SCAN single point (8 atoms, 1,200 k-points): 19 s on 4 vCPUs (AMD EPYC).", "Together these used 8.2 vCPU-minutes."]}}